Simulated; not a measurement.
{"formula": "Fe3NiSi", "space_group": "P2_13", "property": "plasma frequency and Fermi velocity", "method": {"name": "r²SCAN", "program": "The DFT code and BoltzTraP2 26.3.1", "known_error": "In our tests on 28 metals, its plasma frequencies missed the measured ones by 13% in the median and were mostly too high, most of all in the magnets Fe and FeSn, at 1.7 and 2.6 times the measured."}, "notes": ["BoltzTraP2 interpolated the bands from 69 irreducible k-points. The sums over the Fermi surface are at 300 K, without spin–orbit coupling. The plasma frequency is Drude's, unscreened. All electrons are taken to have one mean free path λ, which isn't calculated. Correlations that make electrons heavier are left out.", "These are the figures of the magnetic order that is given, and can change much with that order.", "The remaining notes are on the crystal's structure and ground state.", "r²SCAN puts the magnetic metals Cr, Fe and Co too low in energy beside many of their compounds, so one that has been made can seem unstable, most of all where that element is among its competing phases.", "r²SCAN can give a metal moments that are too large, or that the real one lacks, and can choose the wrong order."], "structure": {"cell": {"a": 6.138}, "sites": [["Fe", "12b", 0.0433, 0.1277, 0.7962], ["Ni", "4a", 0.5658, 0.5658, 0.5658], ["Si", "4a", 0.1838, 0.1838, 0.1838]], "relaxed_in": "r²SCAN", "starting_structure": "a calculated one from the Materials Project"}, "values": {"plasma_frequency_eV": 2.76, "rms_fermi_velocity_1e5_m_per_s": 2.19, "resistivity_times_mean_free_path_1e-16_ohm_m2": 17.6, "spin_polarisation_of_current_percent": 42}, "ground_state": {"method": "r²SCAN", "program": "dft", "energy_above_hull_meV_per_atom": 4, "magnetic_order": "ferromagnetic"}, "notes_on_the_results": {"notes": ["The mean plasma frequency is 2.33 eV for the majority spin and 1.48 eV for the minority spin, which add in squares. In these sums the two spins have 0.12 and 0.58 states per eV and atom, with root-mean-square velocities of 4.40 and 1.29 × 10⁵ m/s. With one relaxation time, the current's spin polarisation is 42%, in favour of the majority spin."]}, "run_times": {"this_property": ["r²SCAN single point with band energies (20 atoms, 432 k-points, bands at 35 k-points, spin-polarised): 71 s on 4 vCPUs (AMD EPYC 9R45).", "r²SCAN single point with band energies, 2 runs (20 atoms, 432 k-points, spin-polarised): 5 s (bands at 69 k-points) and 6 s (bands at 160 k-points) on one H100 GPU.", "r²SCAN single point with band energies (20 atoms, 432 k-points, bands at 160 k-points, spin-polarised): 88 s on 16 vCPUs (AMD EPYC).", "BoltzTraP2, band interpolation and Boltzmann transport, 2 runs (20 atoms, 19 bands): 6 s (35 irreducible k-points) and 6 s (69 irreducible k-points) on 4 vCPUs (Intel Xeon).", "Together these used 29 vCPU-minutes and 11 s of an H100."]}}